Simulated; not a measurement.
{"formula": "La6Co2Pd", "space_group": "P-31m", "property": "optical response and colour of a metal", "method": {"name": "r²SCAN+rVV10", "program": "dft", "known_error": "In our tests on 21 metals, its reflectance near 633 nm missed the measured one by 4 percentage points in the median, but by 19 to 28 in copper, TiN and AuAl₂, and in an earlier test by 38 in VN."}, "notes": ["The spectrum is that of independent particles, without local fields or spin–orbit coupling. The free electrons' damping isn't calculated, but taken as 0.1 eV. The transitions between bands are smeared by 0.1 eV, and their lifetimes, which would smooth peaks and dips, are left out.", "A reflectance is a flat surface's at normal incidence, and the colour is that of its mirror reflection in daylight. They and ε are means over polarisations. The film is free-standing and has that mean ε, and the sunlight is AM1.5G. The sphere is far smaller than the wavelength, and a value for a range is a mean over photon energy. The dip is the lowest clear local minimum from 390 to 750 nm, and its place is only rough.", "Local fields would change ε most for light polarised perpendicular to its layers. r²SCAN+rVV10 misplaces the f levels of La, so the transitions from or to them are unreliable.", "The lowest plasmon is taken as the first energy at which ε₁ rises through zero with an ε₂ under 2, or under 5 if that zero is sharp. The strongest peak of energy loss can lie far higher. Over 8 eV ε₁ often grazes zero, so the plasmon can be many eV wide, and another zero could have counted. Its energy hasn't been tested against measurement.", "The remaining notes are on the crystal's structure and ground state.", "r²SCAN puts the magnetic metals Cr, Fe and Co too low in energy beside many of their compounds, so one that has been made can seem unstable, most of all where that element is among its competing phases."], "structure": {"cell": {"a": 7.038, "c": 6.685}, "sites": [["La", "6k", 0.3535, 0, 0.2289], ["Co", "2c", "1/3", "2/3", 0], ["Pd", "1a", 0, 0, 0]], "relaxed_in": "r²SCAN+rVV10", "starting_structure": "a calculated one from the Alexandria database"}, "values": {"unscreened_plasma_energy_of_free_electrons_eV": 3.0, "least_unscreened_plasma_energy_over_polarisations_eV": 2.86, "polarisation_of_plasmon_and_onset": "along c", "lowest_plasmon_eV": 10.5, "interband_onset_eV": null, "reflectance_percent": {"450 nm": 57, "550 nm": 51, "633 nm": 52, "650 nm": 53}, "permittivity_at_633_nm": {"ε1": -2.0, "ε2": 15}, "dip_in_reflectance": {"wavelength_nm": 570, "reflectance_percent": 50}, "interband_ε2": {"0.5 eV": 64, "0.75 eV": 45, "1 eV": 40, "1.25 eV": 34, "1.5 eV": 23, "2 eV": 15, "3 eV": 13, "5 eV": 4.0}, "plasmonic_quality_−ε1/ε2_at_633_nm": 0.13, "colour_CIELAB": {"L*": 77, "a*": 0, "b*": -5, "C*": 5}, "sunlight_absorbed_by_an_opaque_piece_percent": 40, "daylight_through_a_10_nm_film_percent": 27, "width_of_hyperbolic_range_eV": 0.0, "absorption_of_a_small_sphere_in_water_um2_per_um3": {"400 to 700 nm": 17, "700 to 1350 nm": 5.5}, "mean_interband_ε2_from_800_to_2500_nm": 39}, "ground_state": {"method": "r²SCAN+rVV10", "program": "dft", "energy_above_hull_meV_per_atom": 132, "magnetic_order": "none"}, "notes_on_the_results": {"notes": ["The free electrons' plasma energy is 3.00 eV (2.9 across c and 3.2 along c). The plasmon is given for light polarised along c, where the crystal conducts best. That polarisation's ε₁ first rises through zero at 1.77 eV, but with an ε₂ of 14 that is too damped to count as a plasmon. The lowest zero that is sharp, or has little loss, is the plasmon at 10.50 eV.", "Up to 8 eV, the mean ε₂ of the transitions between bands has a local peak of 4.3 at 6.3 eV. For light polarised along c, the ε₂ of the transitions between bands is already over 1 at 0.3 eV, the lowest energy that is looked at, so no onset is given. A clear window, in which it stays under 1 just above the plasmon, is looked for only where the plasmon lies under 5 eV.", "At 633 nm, by axis, ε is −3.9 + 15i across c and 1.8 + 15i along c. Depending on the polarisation, it reflects 55% across c and 47% along c, a contrast of 8 points.", "The absorption of a small sphere of it in water has no strong, clear peak between 0.5 and 5 eV, but rises to 133 μm² per μm³ by 5 eV. The sphere's plasmon needs ε₁ near −3.5 and a small ε₂.", "From 1.77 eV to 2.48 eV, ε₁ is negative for one polarisation and positive for another. But to count as hyperbolic it has to be larger in size than ε₂ in both, and no such range is 0.05 eV wide. Within that stretch it comes nearest at 2.37 eV, where ε is −3.5 + 18i across c and 3.8 + 19i along c."]}, "run_times": {"this_property": ["r²SCAN+rVV10 single point with independent-particle optics (9 atoms, 252 k-points, 225 bands, k·p interpolation between the k-points): 3.3 min on 4 vCPUs (AMD EPYC)."]}}